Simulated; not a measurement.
{"formula": "CaZnGe2O6", "space_group": "C2/c", "property": "point defect", "of": {"defect": "O vacancy", "site": ["O", "8f", 0.1372, 0.2631, 0.6564]}, "method": {"name": "HSE06 supercell at one k-point, with the atoms held where r²SCAN left them after a search in PBEsol, and corrected for its size", "program": "VASP 6.6.1, with our DFT code for the band gap and the permittivities, and pydefect 0.10.1 for the correction", "known_error": "Seven anion vacancies' levels were 0.5 eV from measured ones on average."}, "notes": ["Only the nearest neighbours are listed, so longer bonds may be left out.", "The remaining notes are on the crystal's structure and ground state.", "The gap in r²SCAN is typically 20 to 30% too narrow, by our tests."], "caution": "Some of these results are doubtful; see the notes after them.", "values": {"host_band_gap_eV": 4.5, "stable_charges": [2, 0], "further_charges_may_be_stable": true, "transition_levels": [{"charges": "+2/0", "above_valence_band_eV": 2.52, "below_conduction_band_eV": 1.98}]}, "structure": {"cell": {"a": 10.173, "b": 8.958, "c": 5.434, "beta": 105.26}, "sites": [["Ca", "4e", 0, 0.1956, 0.25], ["Zn", "4e", 0, 0.5916, 0.25], ["Ge", "8f", 0.2157, 0.0986, 0.7732], ["O", "8f", 0.1085, 0.4076, 0.1343], ["O", "8f", 0.1372, 0.2631, 0.6564], ["O", "8f", 0.1413, 0.0294, 0.0153]], "relaxed_in": "r²SCAN", "starting_structure": "a measured one from the Crystallography Open Database"}, "ground_state": {"method": "r²SCAN", "program": "our DFT code", "energy_above_hull_meV_per_atom": 10, "magnetic_order": "none"}, "notes_on_the_results": {"notes": ["Charges from +2 to 0 were calculated, in a supercell of 80 atoms whose images lie 10.2 Å apart. There, at one mean-value k-point, away from Γ, VASP relaxed ten defect structures with PBEsol, and then, with r²SCAN, the best at each charge that the defect held. A relaxation stops, often at its first step in the second functional, once it is predicted to gain under 4 meV more in the first or 8 meV in the second, and that gain is counted. One that runs out of steps may have up to 50 meV left. The size correction (after Kumagai and Oba) uses a static permittivity of 9.9 to 10.4 by axis. Of three sites it is on the one that is lowest at a charge of +2, by 0.91 and 2.19 eV in PBEsol. Its other charges were started only there, and on another site its levels may differ.", "VASP then ran HSE06 on three of the defect's structures and on the perfect cell, with the atoms held. Those are the states that were stable in r²SCAN or might become so, and the hybrid hasn't tested any other charge. The valence-band top is the perfect cell's highest level, moved by r²SCAN's step from its k-point to the true top, and the gap of 4.5 eV is HSE06's by our DFT code.", "As the Fermi level rises through the gap, the defect's charge goes from +2 to 0. (+2/0) lies 2.52 eV above the valence-band top and 1.98 eV below the conduction-band bottom. It takes more than one electron at once (negative U), and there the charge +1 lies 0.77 eV higher. No negative state was found to be stable in the gap.", "Counting from the valence-band top, the study from r²SCAN's energies, in the same gap, has (+2/0) at 2.40 eV.", "At a charge of +2, one Ge atom nearby moves 1.2 Å away from the site, and then has 4 O at 1.72 to 1.85 Å. At a charge of 0, its nearest Ge (at first 1.72 Å away) moves about 0.3 Å inwards, and its nearest Zn (at first 2.07 Å away) moves about 0.2 Å outwards.", "No run was made at a negative charge, since the search stops where PBEsol shows no level of the defect's own for more electrons, so such a state isn't ruled out.", "HSE06 often makes so wide a gap too narrow, by a few tenths of an eV or, in the widest, by over 2 eV, so levels may lie further from one edge or both than is given, and one just inside the true gap may be missed."]}, "run_times": {"this_property": ["Our DFT code, r²SCAN single point (20 atoms, 45 k-points): 20 s on 4 vCPUs (Intel Xeon Platinum 8488C).", "Our DFT code, HSE06 single point with band energies (20 atoms, 30 k-points, bands at 1 k-point): 74 s on 16 vCPUs (Intel Xeon).", "Our DFT code, r²SCAN single point with band energies (20 atoms, 90 k-points, bands at 4 k-points): 11 s on 4 vCPUs (AMD EPYC).", "Our DFT code, r²SCAN DFPT Γ-point phonons, permittivity and Born charges with their ground state (20 atoms, 45 k-points, further k-points of its own for the field's response): 44 s on 16 vCPUs (AMD EPYC).", "pydefect, finite-size charge corrections, 10 runs: 2 to 3 s each on 4 vCPUs, summing to 21 s.", "Its runs, timed or not, include those on the perfect crystal, and the semilocal search for the defect's structures."]}}